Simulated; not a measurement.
{"formula": "RbNa2Ge17", "space_group": "Fd-3m", "property": "optical response and colour of a metal", "method": {"name": "r²SCAN", "program": "dft", "known_error": "In our tests on 21 metals, its reflectance near 633 nm missed the measured one by 4 percentage points in the median, but by 19 to 28 in copper, TiN and AuAl₂, and in an earlier test by 38 in VN."}, "notes": ["The spectrum is that of independent particles, without local fields or spin–orbit coupling. The free electrons' damping isn't calculated, but taken as 0.1 eV. The transitions between bands are smeared by 0.1 eV, and their lifetimes, which would smooth peaks and dips, are left out.", "A reflectance is a flat surface's at normal incidence, and the colour is that of its mirror reflection in daylight. They and ε are means over polarisations. The film is free-standing and has that mean ε, and the sunlight is AM1.5G. The sphere is far smaller than the wavelength, and a value for a range is a mean over photon energy.", "The lowest plasmon is taken as the first energy at which ε₁ rises through zero with an ε₂ under 2, or under 5 if that zero is sharp. The strongest peak of energy loss can lie far higher."], "structure": {"origin_choice": 2, "cell": {"a": 15.536}, "sites": [["Rb", "8a", 0.125, 0.125, 0.125], ["Na", "16d", 0.5, 0.5, 0.5], ["Ge", "8b", 0.375, 0.375, 0.375], ["Ge", "32e", 0.2825, 0.2825, 0.2825], ["Ge", "96g", 0.0676, 0.0676, 0.8703]], "relaxed_in": "r²SCAN", "starting_structure": "a measured one from the Crystallography Open Database"}, "values": {"unscreened_plasma_energy_of_free_electrons_eV": 2.77, "lowest_plasmon_eV": 1.36, "interband_onset_eV": null, "width_of_clear_window_above_plasmon_eV": 0.0, "reflectance_percent": {"450 nm": 47, "550 nm": 41, "633 nm": 32, "650 nm": 30}, "permittivity_at_633_nm": {"ε1": 13, "ε2": 2.8}, "interband_ε2": {"0.5 eV": 48, "0.75 eV": 19, "1 eV": 7.4, "1.25 eV": 3.5, "1.5 eV": 2.2, "2 eV": 3.2, "3 eV": 16, "5 eV": 14}, "colour_CIELAB": {"L*": 69, "a*": -4, "b*": -8, "C*": 9}, "sunlight_absorbed_by_an_opaque_piece_percent": 56, "daylight_through_a_10_nm_film_percent": 38, "absorption_of_a_small_sphere_in_water_um2_per_um3": {"400 to 700 nm": 7.1, "700 to 1350 nm": 13}, "mean_interband_ε2_from_800_to_2500_nm": 12}, "ground_state": {"method": "r²SCAN", "program": "dft", "energy_above_hull_meV_per_atom": 11, "magnetic_order": "none"}, "notes_on_the_results": {"notes": ["With the transitions between bands, the lowest plasmon lies at 1.36 eV, where the mean ε₁ rises through zero and ε₂, with the free electrons' part, is 3.1. With such a loss a zero counts only if its width is under a fifth of its energy, and this one's width is 0.26 eV, which depends on the assumed damping.", "Up to 8 eV, the mean ε₂ of the transitions between bands has local peaks of 19 at 2.8 eV and 20 at 4.2 eV. It is already over 1 at 0.3 eV, the lowest energy that is looked at, so no onset is given. It is over 1 at the plasmon, so no clear window, in which it would stay under 1, opens there.", "Between 0.5 and 5 eV, a small sphere of it in water absorbs with its most prominent peak at 1.26 eV, where its cross-section for each volume is 34 μm² per μm³ and ε is −2.7 + 3.8i. The sphere's plasmon needs ε₁ near −3.5 and a small ε₂.", "The remaining notes are on the crystal's structure and ground state.", "The ground state's Fermi level lies about 1.3 eV above a gap of about 0.4 eV, with 6 electrons between them for every 40 atoms."]}, "run_times": {"this_property": ["r²SCAN single point with independent-particle optics (40 atoms, 4×4×4 k-mesh, 527 bands, k·p interpolation between the k-points): 94 s on 16 vCPUs (AMD EPYC)."]}}